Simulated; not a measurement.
{"formula": "AgScSe2", "space_group": "P-3m1", "property": "point defect", "of": {"defect": "interstitial Se"}, "method": {"name": "HSE06 supercell at one k-point, with the atoms held where r²SCAN left them after a search in PBEsol, and corrected for its size", "program": "VASP 6.6.1, with our DFT code for the band gap and the permittivities, our DFT code for the step to the valence-band top, and pydefect 0.10.1 for the correction", "known_error": "This sort of defect wasn't checked systematically, but donors' levels deeper than 0.1 eV were 0.3 eV from measured ones on average, and anion vacancies' 0.5 eV. Any check of this hybrid's levels against measurement, here or in the notes, used r²SCAN's step from the supercell's highest filled level to the valence-band top. None was repeated with the hybrid's own step, which is used here. That step is calculated in our DFT code, and is taken to be the same in VASP."}, "notes": ["Charges from +4 to −2 were calculated, in a supercell of 48 atoms whose images lie 10.2 Å apart. There, at one mean-value k-point, away from Γ, VASP relaxed 24 defect structures with PBEsol, and then, with r²SCAN, the best at each charge that the defect held. A relaxation stops, often at its first step in the second functional, once it is predicted to gain under 4 meV more in the first or 8 meV in the second, and that gain is counted. One that runs out of steps may have up to 50 meV left. The size correction (after Kumagai and Oba) uses a static permittivity of 16 to 27 by axis.", "Only its likeliest places were calculated, so a lower one may have been missed. Only the nearest neighbours are listed, so longer bonds may be left out.", "The remaining notes are on the crystal's structure and ground state.", "r²SCAN puts Cu's and Ag's filled d levels too high, so such a compound's gap is typically 0.6 to 1.1 eV too narrow, and can close."], "caution": "Some of these results are doubtful; see the notes after them.", "values": {"host_band_gap_eV": 1.52, "stable_charges": [0, -2], "transition_levels": [{"charges": "0/-2", "above_valence_band_eV": 1.24, "below_conduction_band_eV": 0.28}]}, "structure": {"cell": {"a": 3.896, "c": 6.627}, "sites": [["Ag", "1a", 0, 0, 0], ["Sc", "1b", 0, 0, 0.5], ["Se", "2d", "1/3", "2/3", 0.2683]], "relaxed_in": "r²SCAN", "starting_structure": "a calculated one from the Materials Project"}, "ground_state": {"method": "r²SCAN", "program": "our DFT code", "energy_above_hull_meV_per_atom": 0, "magnetic_order": "none"}, "notes_on_the_results": {"notes": ["VASP then ran HSE06 on five of the defect's structures and on the perfect cell, with the atoms held. Those are the states that were stable in r²SCAN or might become so, and the hybrid hasn't tested any other charge. The valence-band top is the perfect cell's highest level, moved by HSE06's own step from its k-point to the true top, and the gap of 1.5 eV is HSE06's by our DFT code. The step from the perfect cell's highest filled level to the valence-band top is 0.46 eV, by two HSE06 runs in our DFT code on r²SCAN's structures: the perfect supercell at its one k-point, and the crystal's own cell on a k-mesh. Having only one k-point shifts that level, usually downwards through the exact exchange, and counting the step from it cancels that error.", "As the Fermi level rises through the gap, the defect's charge goes from 0 to −2. (0/−2) lies 1.24 eV above the valence-band top and 0.28 eV below the conduction-band bottom. It takes more than one electron at once (negative U), and there the charge −1 lies 0.68 eV higher. No positive state was found to be stable in the gap (though the crossing (+1/0) lies only 0.05 eV inside the valence band).", "Counting from the valence-band top, the study from r²SCAN's energies, in the same gap, has (+1/0) at 0.11 eV; (0/−2) at 1.19 eV.", "At a charge of −2, it has 3 Ag at 2.66 Å, 3 Sc at 2.79 to 2.82 Å and 4 Se at 2.89 to 3.16 Å. At a charge of 0, it has 1 Se at 2.30 Å and 3 Ag at 2.59 Å, and one Se atom has moved 0.8 Å away from it.", "That near the conduction-band bottom, and at so high a charge, (0/−2) may not lie in the gap at all, given the error of the correction for the cell's size."]}, "run_times": {"this_property": ["Our DFT code, r²SCAN single point (4 atoms, 144 k-points): 5 s on 4 vCPUs (AMD EPYC).", "Our DFT code, HSE06 single point with band energies (4 atoms, 196 k-points, bands at 3 k-points): 34 s on 16 vCPUs (AMD EPYC).", "Our DFT code, r²SCAN single point with band energies (4 atoms, 243 k-points, bands at 4 k-points): 5 s on 4 vCPUs (AMD EPYC).", "Our DFT code, r²SCAN DFPT Γ-point phonons, permittivity and Born charges with their ground state (4 atoms, 196 k-points, 405-point k-mesh for the density and further k-points of its own for the field's response): 72 s on 4 vCPUs (AMD EPYC).", "pydefect, finite-size charge corrections, 30 runs: 2 to 4 s each on 4 vCPUs (AMD EPYC), summing to 84 s.", "Our DFT code, HSE06 single point of the perfect supercell for the step to the valence-band top (48 atoms, 1 k-point): 26 s on 16 vCPUs (Intel Xeon).", "Our DFT code, HSE06 single point with band edges for the step to the valence-band top (4 atoms, 256 k-points): 13 s on 16 vCPUs (Intel Xeon).", "Its runs, timed or not, include those on the perfect crystal, and the semilocal search for the defect's structures."]}}